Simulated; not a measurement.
{"title": "A matched pair for the selective deposition of Ru: Ru(EtCp)₂, with no inhibitor, on Co(0001) and on SiOCH", "precursor": "Ru(EtCp)₂ [bis(ethylcyclopentadienyl)ruthenium]", "co-reactant": "H₂ [hydrogen]", "series": ["Selective deposition: Ru(EtCp)₂ [bis(ethylcyclopentadienyl)ruthenium], with no inhibitor, on two surfaces. The first is each member in turn, and the second is methylated amorphous SiO₂ (a model of SiOCH), with 2.8 Si–CH₃ and 1.4 OH per nm²"], "method": "Plane-wave PAW DFT, on periodic slabs. Learned potentials quenched any glass and proposed the poses and paths, and r²SCAN+rVV10 refined the lowest, so it gives the structures, bond lengths and charges. The other functionals' energies are single points on those structures, with hybrids only where the slab has a gap. A lower pose or path may exist, and only a few sorts of first reaction were searched.", "known_errors": "Such calculations failed our test of whether they predict a measured selectivity. A kinetic rule, which we fixed beforehand, turned their energies into a call of growth on one surface, on the other, or with no selectivity. It was right for 22 of 50 published cases (44%), where always saying “no selectivity” is right for 25. Of the 25 selective cases it got 6 and had 3 backwards, and it called 9 of the other 25 selective. Where all the functionals agreed it was right for 19 of 38. On 24 further cases it got 11, as does that same guess. This tests the slabs, the energies and that rule together, and says nothing of any one energy's accuracy. The simpler comparisons of rates that are given here weren't tested themselves, and neither they nor the methods' agreement should be read as a forecast of whether or where a film grows. Each surface is one small, ideal patch, which is taken to stay as it is. A rate is that of the most reactive site that was found, however scarce, so a face with few such sites can seem as reactive as one with many. Steps, grain boundaries, dirt, later reactions, the precursor's decomposition in the gas and the growth of nuclei are left out, so a ratio of first steps' rates isn't a film's selectivity. This method's transition states missed our check against measurements: r²SCAN+rVV10 put 18 of 19, mostly of small molecules on silicon and metals, lower against the gas than experiments do, and was off by 0.38 eV on average (76% of their mean size, or 3.7 decades in a rate at 250 °C), and rev-vdW-DF2 by 0.30 eV (59%). A second check judged r²SCAN+rVV10's mean errors by pass marks that we fixed beforehand. Its measurements are mostly of small molecules, and its desorptions mostly of weakly bound ones, near 200 K. The 55 free-energy barriers to desorption from metals were 22% off, mostly too high, which passes, but is no better than guessing one value for all (rev-vdW-DF2 was 30% off, mostly too low, and misses). Without Au and Ag r²SCAN+rVV10's error is 32%, which would miss. The 31 on bare oxides and graphite were 18% off, which passes (rev-vdW-DF2 was 29% off, and misses). The 20 prefactors of desorption were 1.5 decades off, mostly too high, which only just passes, but is no better than guessing one value for all. The 16 free-energy barriers to a first reaction on metals were 26% off, mostly too low, which misses (rev-vdW-DF2 was 26% off, mostly too low, and misses). The 14 free-energy barriers to a layer's decomposition on metals were 51% off, mostly too high, which misses, and is no better than guessing one value for all (rev-vdW-DF2 was 50% off, and misses). The worst was four times too high, in a perfect layer that left its fragments no free site, and 3 more layers gave no value. The 10 chances that a precursor reacts at a collision were 4.2 decades off, too high in 8, which misses, and is no better than guessing one value for all (rev-vdW-DF2 was 4.0 decades off, too high in 8, and misses). About half of those references are our estimates from the dose that saturates a face, whereas the calculation is for its best site. The 12 chances that H₂ or CH₄ reacts at a collision with a metal were 1.6 decades off, too high in 12, which passes (rev-vdW-DF2 was 1.0 decades off, too high in 10, and passes). The 43 full layers' densities were 27% off, which misses. On metals the outcome was right for 42 of 43 molecules that react on heating, and 18 of 27 that leave whole, which misses. Another 5 of its slowest cases hadn't ended. No rate was checked for a precursor of Mo, Ru or Hf, on a native oxide, or for any precursor on a layer. The SiOCH slab may not be in its lowest form. ", "definitions": "Energies are electronic ones, in eV, with no zero-point term. A binding energy, a top and a reaction energy count from the surface and the molecule apart, and are negative where they lie lower. A reaction's top is its highest saddle, or what stands in for one, and its products may lie higher still. Its barrier is that top above the whole molecule's bound state, as it's given. No barrier was searched between that state and the gas or a path's start, so the desorption barrier is taken as the binding's size. A reaction's values are those of the site where its path was followed, and its product may lie lower at another. A table of the fastest reaction's rates takes each method's own fastest at each temperature. A star marks what is bound to the surface, and ·H a molecule or ligand that has taken up a hydrogen.", "rates": {"about": "Rates are by transition-state theory, from each named method's energies on r²SCAN+rVV10's structures, with a value for each temperature. The spread is the range of the methods' logarithms. rev-vdW-DF2 and optB88-vdW are close kin, so their agreement shows little. Gases are ideal, with their translation, rigid rotation, symmetry number and spin. Calculated vibrations are r²SCAN+rVV10's harmonic ones, of the whole molecule and of the surface's light atoms that it engages. A small imaginary one counts as real, and any under 50 cm⁻¹ is raised to that. Estimated vibrations come from a rule of ours, which turns a gas's rigid motions into soft vibrations and is fitted to calculated ones, so their prefactors are only typical ones. On 919 calculated states, most of them outside that fit, it misses the free energy's thermal part by 12% on average (about 13-fold in a rate at 280 °C), and by far more with bulky ligands, so it's shifted to match a like calculated state where there is one. Every site is taken to cover 0.2 nm², to match the calculated one, to ignore its neighbours and to trap each molecule that strikes it while it's empty. Desorption follows from that by detailed balance. “At once” marks a constant over kT/h, about 10¹³ s⁻¹, where this theory fails and no spread is given. A reaction's rate is how fast an unreacted site is converted for good, if that were its only reaction. A product can fall back until its by-product leaves, or until a further step uses it up, which is assumed to take a second. Only the time that a site spends unreacted is counted, so a rate can exceed that step's. An H atom that splits off an arriving molecule on a metal is assumed not to return. The rate includes the wait for a molecule, so it can't exceed the collisions, and methods that all reach that limit may still differ on the barrier. Tunnelling, other conformers and a weakly bound molecule's free gliding are left out, so the spread isn't the whole error. These are single steps on an ideal face, and not rates of growth.", "celsius": [150, 250, 350], "pressures_Pa": {"precursor": 10, "co-reactant": 100}}, "surfaces": {"Co(0001)": {"is": "bare Co(0001)", "work_function_eV": {"r²SCAN+rVV10": 5.11}}, "SiOCH": {"is": "methylated amorphous SiO₂ (a model of SiOCH), with 2.8 Si–CH₃ and 1.4 OH per nm²", "note": "This is one patch of 1.5 nm² of one glass, whose sites differ from each other and from other patches'. It has strained small rings, and hollows about 5 Å deep. Its methyls are all on top, where a real low-k film also has them inside, and often pores.", "slab's_band_edges_from_the_vacuum_eV": {"r²SCAN+rVV10": {"highest_filled": -7.73, "lowest_empty": -1.43}, "HSE06-D3(BJ)": {"highest_filled": -8.57, "lowest_empty": -1.24}}}}, "precursor_on_the_clean_surfaces": {"Co(0001)": {"cell": "0.84 nm², 64 atoms before the gas, 3×3 k-points and 510 eV", "doubts": ["Some of these results are doubtful; see the notes after them."], "whole_molecule": {"held_by": "2 bonds between its C and the face's Co", "shortest_distances_Å": {"its C to the face's Co": 2.28}, "its_most_stretched_bond": "C–H, by 4%", "bader_charge_of_the_bound_molecule_e": -0.12, "binding_energy_eV": {"r²SCAN+rVV10": -1.3, "rev-vdW-DF2": -1.02, "optB88-vdW": -1.13, "spread": "0.28 eV (22%)"}, "vibrations": "calculated", "desorption": {"log10_prefactor_per_second_at_250_C": 17.5, "log10_rate_constant_per_second": {"r²SCAN+rVV10": [2.3, 5.3, 7.2], "rev-vdW-DF2": [5.6, 7.9, 9.5], "optB88-vdW": [4.3, 6.9, 8.6], "spread": [3.3, 2.6, 2.3]}}}, "fastest_reaction_by_r²SCAN+rVV10_at_250_C": {"equation": "Ru(EtCp)₂ → Ru(EtCp)* + EtCp*", "doubts": ["Some of these results are doubtful; see the notes after them."], "sort": "scission of its Ru–EtCp bond", "lengths_at_its_top_Å": {"Ru–C, parting": 2.29}, "barrier_eV": {"rev-vdW-DF2": 0.64, "optB88-vdW": 0.68}, "vibrations": "calculated", "log10_prefactor_per_second_at_250_C": 12.4, "notes_on_the_results": {"doubts": ["One of its bonds parts where no saddle was located, so its saddle is that of another stage.", "On its path the molecule comes near its periodic image, so the values include that contact.", "Its reaction energy is that of a lower form of the product, to which no way was calculated."]}}, "other_reactions": [{"equation": "Ru(EtCp)₂ → C₁₄H₁₇Ru* + H*, by C–H scission", "doubts": ["Some of these results are doubtful; see the notes after them."], "notes_on_the_results": {"doubts": ["Its saddle is very loose, or another motion's.", "On its path the molecule comes near its periodic image, so the values include that contact."]}}], "notes_on_the_results": {"doubts": ["The bound molecule comes within 2.6 Å of its periodic image, so its energy includes that contact.", "The lowest pose, at -1.28 eV in r²SCAN+rVV10, has one of the molecule's own bonds open. It isn't taken as the bound molecule, as a reaction's path opens such a bond on its way. That can be easy, and a molecule that settles in that pose is held more firmly, and may face higher barriers, than is given."]}}, "SiOCH": {"cell": "1.45 nm², 109 atoms before the gas, 1×1 k-points and 540 eV", "whole_molecule": {"held_by": "no bond or hydrogen bond, going by distances", "shortest_distances_Å": {"its C to the face's H": 2.1}, "bader_charge_of_the_bound_molecule_e": 0.03, "binding_energy_eV": {"r²SCAN+rVV10": -0.84, "rev-vdW-DF2": -0.77, "optB88-vdW": -1.1, "HSE06-D3(BJ)": -0.97, "ωB97M-V": -0.9, "spread": "0.33 eV (39%)"}, "vibrations": "calculated", "desorption": {"log10_prefactor_per_second_at_250_C": 17.3, "log10_rate_constant_per_second": {"r²SCAN+rVV10": [8.6, 10.3, 11.4], "rev-vdW-DF2": [9.3, 10.9, 11.9], "optB88-vdW": [5.5, 7.8, 9.3], "HSE06-D3(BJ)": [7.0, 9.0, 10.3], "ωB97M-V": [7.8, 9.6, 10.8], "spread": [3.8, 3.1, 2.6]}}}, "fastest_reaction_by_r²SCAN+rVV10_at_250_C": {"equation": "O–H* + Ru(EtCp)₂ → O–Ru(EtCp)* + EtCpH", "doubts": ["Some of these results are doubtful; see the notes after them."], "sort": "exchange of its EtCp with the face's O–H", "lengths_at_its_top_Å": {"O–H, parting": 1.24, "H–C, forming": 1.35, "Ru–O, forming": 2.17}, "barrier_eV": {"r²SCAN+rVV10": 2.02, "rev-vdW-DF2": 1.98, "optB88-vdW": 1.91, "HSE06-D3(BJ)": 2.21, "ωB97M-V": 2.35, "spread": "0.44 eV (22%)"}, "reaction_energy_with_the_by_product_in_the_gas_eV": {"r²SCAN+rVV10": 1.98, "rev-vdW-DF2": 1.89, "optB88-vdW": 1.57, "HSE06-D3(BJ)": 1.96, "ωB97M-V": 2.02, "spread": "0.45 eV (23%)"}, "desorption_barrier_of_the_by_product_eV": {"r²SCAN+rVV10": 1.73, "rev-vdW-DF2": 1.62, "optB88-vdW": 1.71, "HSE06-D3(BJ)": 1.57, "ωB97M-V": 1.57, "spread": "0.16 eV (9%)"}, "vibrations": "calculated", "log10_prefactor_per_second_at_250_C": 12.2, "notes_on_the_results": {"doubts": ["A stretch of its way has no located saddle, and a higher one may lie there."]}}}}, "co_reactant_on_the_clean_surface": {"Co(0001)": {"cell": "0.84 nm², 64 atoms before the gas, 3×3 k-points and 510 eV", "whole_molecule": {"held_by": "2 bonds between its H and the face's Co", "shortest_distances_Å": {"its H to the face's Co": 1.62}, "its_most_stretched_bond": "H–H, by 18%", "bader_charge_of_the_bound_molecule_e": -0.08, "binding_energy_eV": {"r²SCAN+rVV10": -0.34, "rev-vdW-DF2": -0.27, "optB88-vdW": -0.21, "spread": "0.13 eV (38%)"}, "vibrations": "calculated", "desorption": {"log10_prefactor_per_second_at_250_C": 14.1, "log10_rate_constant_per_second": {"r²SCAN+rVV10": [10.8, 11.4, 11.9], "rev-vdW-DF2": [11.6, 12.1, 12.4], "optB88-vdW": [12.4, 12.7, 12.9], "spread": [1.6, 1.3, 1.0]}}}, "fastest_reaction_by_r²SCAN+rVV10_at_250_C": {"equation": "H₂ → H* + H*", "doubts": ["Some of these results are doubtful; see the notes after them."], "sort": "scission of its H–H bond", "lengths_at_its_top_Å": {"H–H, parting": 1.14}, "bader_charge_of_the_gas's_atoms_at_its_end_e": -0.71, "barrier_eV": {"r²SCAN+rVV10": 0.06, "rev-vdW-DF2": 0.06, "optB88-vdW": 0.09, "spread": "0.03 eV"}, "top_eV": {"r²SCAN+rVV10": -0.27, "rev-vdW-DF2": -0.21, "optB88-vdW": -0.11, "spread": "0.16 eV (59%)"}, "reaction_energy_eV": {"r²SCAN+rVV10": -1.28, "rev-vdW-DF2": -0.98, "optB88-vdW": -0.89, "spread": "0.39 eV (30%)"}, "vibrations": "calculated", "notes_on_the_results": {"doubts": ["By r²SCAN+rVV10 at 250 °C its H could return within a second, so its rate holds only if that H is carried off."]}}, "log10_rate_of_the_fastest_reaction_per_site_per_second": {"r²SCAN+rVV10": [6.3, 6.2, 6.2], "rev-vdW-DF2": [6.2, 6.2, 6.1], "optB88-vdW": [6.1, 6.0, 5.9], "spread": [0.2, 0.2, 0.3]}}}, "co_reactant_on_what_the_precursor_leaves_at_250_C": {"SiOCH": {"the_fragment": "It's the product of O–H* + Ru(EtCp)₂ → O–Ru(EtCp)* + EtCpH. The fragment is taken as given. By r²SCAN+rVV10 at 250 °C and 10 Pa it forms at 10^-14.5 s⁻¹ for each site. That first reaction has doubts of its own. An atom that is called the face's may be the fragment's.", "cell": "1.45 nm², 125 atoms before the gas, 1×1 k-points and 540 eV", "whole_molecule": {"held_by": "2 bonds between its H and the face's Ru", "shortest_distances_Å": {"its H to the face's Ru": 1.72}, "its_most_stretched_bond": "H–H, by 15%", "bader_charge_of_the_bound_molecule_e": -0.03, "binding_energy_eV": {"r²SCAN+rVV10": -0.53, "rev-vdW-DF2": -0.43, "optB88-vdW": -0.41, "HSE06-D3(BJ)": -0.53, "ωB97M-V": -0.49, "spread": "0.12 eV (23%)"}, "vibrations": "calculated", "desorption": {"log10_prefactor_per_second_at_250_C": 15.3, "log10_rate_constant_per_second": {"r²SCAN+rVV10": [10.1, 11.1, 11.8], "rev-vdW-DF2": [11.3, 12.1, 12.6], "optB88-vdW": [11.5, 12.2, 12.7], "HSE06-D3(BJ)": [10.1, 11.1, 11.8], "ωB97M-V": [10.6, 11.5, 12.1], "spread": [1.4, 1.1, 0.9]}}}, "fastest_reaction_by_r²SCAN+rVV10_at_250_C": {"equation": "Ru(EtCp)* + H₂ → RuH* + EtCpH", "doubts": ["Some of these results are doubtful; see the notes after them."], "sort": "transfer of its hydrogen to the fragment's EtCp", "lengths_at_its_top_Å": {"H–H, parting": 2.02, "H–C, forming": 1.5, "Ru–H, forming": 1.54}, "reaction_energy_with_the_by_product_in_the_gas_eV": {"r²SCAN+rVV10": 3.14, "rev-vdW-DF2": 3.48, "optB88-vdW": 3.49, "HSE06-D3(BJ)": 3.05, "ωB97M-V": 3.08, "spread": "0.44 eV (14%)"}, "the_same_with_the_product_settled_to_a_lower_form_which_the_rates_do_not_use_eV": {"r²SCAN+rVV10": 3.03, "rev-vdW-DF2": 3.35, "optB88-vdW": 3.36, "HSE06-D3(BJ)": 2.93, "ωB97M-V": 2.91, "spread": "0.45 eV (15%)"}, "desorption_barrier_of_the_by_product_eV": {"r²SCAN+rVV10": 3.23, "rev-vdW-DF2": 3.51, "optB88-vdW": 3.51, "HSE06-D3(BJ)": 3.06, "ωB97M-V": 2.91, "spread": "0.60 eV (19%)"}, "vibrations": "calculated", "notes_on_the_results": {"doubts": ["By r²SCAN+rVV10 at 250 °C its product mostly falls back, so its rate rests on the assumed further step, and would be higher if that is quicker.", "Another proposed path, which might be lower, came to nothing in DFT.", "The total spin changes on its way, and that crossing wasn't calculated."]}}, "other_reactions": [{"equation": "Ru(EtCp)* + H₂ → RuH(EtCp)* + H*, with that H on an atom that held the fragment", "doubts": ["Some of these results are doubtful; see the notes after them."], "r²SCAN+rVV10": {"reaction_energy_eV": 0.22}, "notes_on_the_results": {"doubts": ["At 250 °C its product mostly falls back.", "Its reaction energy is that of a lower form of the product, to which no way was calculated."]}}]}}, "comparison": {"about": "These are calculated steps on ideal slabs, and no forecast of whether or where a film grows, even where the methods agree. A rule that we built on such steps called 22 of 50 published cases of selective deposition rightly (44%), where always saying “no selectivity” gets 25. What follows comes from the same states as the rates above. The precursor's uptake is how often an empty site gains it for at least a second. Where the bound molecule stays that long, every collision is assumed to count, less any that a calculated saddle before that state turns back. Otherwise it's the collisions times the chance of its likeliest reaction that leaves its central atom there. It has a range where a product can fall back or carry that atom off, or where the whole molecule, if it ignored its neighbours, would fill most sites but leaves within a second, as the further step that uses that state up takes a second or no time. Where r²SCAN+rVV10 has a by-product leave within that second, its calculated exit is the further step, and gives no range.", "log10_of_the_precursor's_uptake_on_Co(0001)_over_that_on_SiOCH": {"r²SCAN+rVV10": ["18.8 to 22.8", 18.6, 15.3], "rev-vdW-DF2": ["18.7 to 21.6"], "optB88-vdW": ["14.3 to 18.0", 14.1, 11.1]}, "at_250_C": "By r²SCAN+rVV10, on Co(0001) the precursor is taken up by reacting (Ru(EtCp)₂ → Ru(EtCp)* + EtCp*), at about 10^4 s⁻¹. On Co(0001) part of that reaction's way has no calculated top, so the rate may be too high. On SiOCH the precursor is taken up by reacting (O–H* + Ru(EtCp)₂ → O–Ru(EtCp)* + EtCpH), at under 10^-10 s⁻¹. On SiOCH part of that reaction's way has no calculated top, so the rate may be too high. Its calculated uptake is at least tenfold faster on Co(0001) by all 3 methods."}, "run_times": {"about": "Measured hours of all the calculations that this pair draws on, most of which other records share. A card is a GPU.", "programs": ["dft", "dft", "PET-MAD-S 1.6.0", "PET-OMat-S 1.0.0", "dft-python", "simple-dftd3 1.7"], "r²SCAN+rVV10": {"core_hours": 695.13, "card_hours": 1.53}, "rev-vdW-DF2": {"core_hours": 32.02}, "optB88-vdW": {"core_hours": 31.17}, "HSE06-D3(BJ)": {"core_hours": 10.07, "card_hours": 0.12}, "ωB97M-V": {"core_hours": 32.08, "card_hours": 0.28}, "searches, and other runs": {"core_hours": 211.22, "card_hours": 0.11}}}